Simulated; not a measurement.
{"material": "amorphous Sb₅₃Te₄₇", "family": "selector and phase-change alloys", "design": {"base": "Sb", "second": "Te", "second_percent": 47, "third": null, "third_percent": 0, "fourth": null, "fourth_percent": 0}, "nominal_atomic_percent": {"Sb": 53.0, "Te": 47.0}, "method": "One cell of this glass, which learned potentials quenched from the melt and DFT then relaxed. One cell's values scatter about the glass's. The melts were cooled under a load, which was chosen to bring six trial glasses near their measured densities. So fast a quench leaves more disorder than a real glass has, and the composition may really crystallise or unmix. The cells were relaxed in r²SCAN+rVV10 at one k-point, without spin, first by VASP and then more tightly by our DFT code, which moved this cell's atoms by up to 0.13 Å. The density, the neighbours, the spectrum and HSE06's levels are our DFT code's, of the cells as it left them. The moduli, the formation energy and any dielectric constant are VASP's, of the cells as VASP had left them. A cell counts as relaxed if no force is over 0.15 eV/Å. A learned potential proposes how the ions follow a strain or a field, and directions in which it slides are pinned. That can leave one cell's modulus a fifth too high. The moduli are Voigt's averages, an upper bound. Neighbours are counted within 0.4 Å of the sum of their covalent radii but not across four-membered rings, and their means are over the atoms. The mean bond length averages each kind of bond's median. The formation energy is from the elements' crystals and molecules, whose runs had their own cutoff and k-meshes, with no correction. The electrons' responses are plain r²SCAN's. The spectrum is our DFT code's, of independent electrons on a 2×2×2 mesh, with the empty bands raised by HSE06's shift. Tauc's line is fitted where α is 100,000 to 400,000 per cm. The index is at 1550 nm, from that spectrum alone. The index leaves out the defects' absorption, below the Tauc gap or under 0.25 eV in r²SCAN. A nearly gapless cell's index can be a fifth from the others'. In plain r²SCAN this cell's gap is 0.49 eV at Γ, but 0.14 eV on the spectrum's mesh, so a gap at Γ overstates its band gap.", "check_against_measurements": {"summary": "Against measurements on chalcogenide films and glasses, this method's mean error, and its root-mean-square error in a change, were: density 3% low and 4% (32 cases, and 1 with no value); Young's modulus 14% low and 20% (32 cases); index 7% high and 11% (18 cases); dielectric constant κ 4% high and 24% (8 cases, and 2 with no value); Tauc gap 22% low and 29% (27 cases). Over amorphous materials of all sorts, they were 1% high and 2% for 50 bond lengths, and 1% high and 13% for 53 coordination numbers. Between like materials the Tauc gap did no better than predicting no change. There were too few cases to judge dielectric constant κ. No formation energy or thermal conductivity was compared. The check didn't have our DFT code's relaxation, spectra and levels, so the errors with those are untested.", "properties": {"density": {"bar": "met", "least_change_taken_as_resolved": "10%"}, "Young's modulus": {"bar": "missed, with an error in a change of 20%, against a bar of 13% and 44% for predicting no change", "least_change_taken_as_resolved": "22%"}, "refractive index": {"bar": "missed, with an error in a change of 11%, against a bar of 3.5% and 22% for predicting no change", "least_change_taken_as_resolved": "13%"}, "mean bond length": {"bar": "missed, with an error in a change of 2.7% among films, against a bar of 2% and 22% for predicting no change", "least_change_taken_as_resolved": "4%"}, "mean coordination number": {"bar": "missed, with an error in a change of 13% (15% among films), against a bar of 10% and 69% for predicting no change", "least_change_taken_as_resolved": "17%"}}, "failed": {"Tauc gap, between like materials": "an error in a change of 29%, against a bar of 9% and 24% for predicting no change"}}, "atoms_in_the_cell": {"Sb": 52, "Te": 46}, "density_g_per_cm3": 5.875, "youngs_modulus_gpa": null, "mean_coordination": 2.653, "mean_bond_length_angstrom": 2.886, "formation_energy_ev_per_atom": 0.036, "refractive_index": 5.16, "tauc_gap_ev": 0.509, "bulk_modulus_gpa": null, "shear_modulus_gpa": null, "hse06_gap_between_levels_at_gamma_ev": 0.686, "failures": ["It gave no response to a field. As VASP had left it, its gap in r²SCAN is under 0.25 eV, which is too narrow for a finite field."], "structure_from_the_learned_potential": {"cubic_cell_side_angstrom": 14.813, "positions_angstrom": {"Sb": [[5.405, 9.714, 4.093], [1.722, 2.807, 9.468], [4.747, 0.705, 3.057], [10.903, 6.067, 5.896], [2.755, 10.546, 7.289], [8.517, 0.882, 12.796], [2.644, 10.401, 14.656], [9.957, 9.956, 4.577], [12.237, 1.275, 1.253], [5.361, 12.772, 9.076], [14.631, 3.714, 11.498], [2.826, 6.67, 2.824], [3.749, 4.703, 5.774], [13.681, 8.118, 12.71], [1.205, 6.112, 14.119], [13.288, 0.96, 12.079], [11.651, 11.868, 2.352], [12.96, 10.449, 8.146], [8.171, 2.999, 10.695], [7.451, 2.935, 5.127], [6.169, 9.536, 12.424], [10.745, 7.129, 1.09], [10.03, 2.438, 2.857], [2.549, 2.032, 5.578], [10.558, 13.819, 0.467], [14.579, 11.601, 2.095], [1.036, 14.093, 2.746], [2.782, 11.834, 9.862], [5.898, 4.511, 13.244], [9.238, 4.458, 8.383], [6.506, 7.424, 5.562], [12.305, 13.947, 6.419], [8.571, 5.321, 12.503], [1.355, 13.913, 8.532], [13.43, 5.916, 2.537], [5.907, 0.222, 11.395], [13.523, 11.498, 5.501], [3.241, 4.294, 0.539], [9.889, 14.018, 10.394], [6.192, 0.302, 5.536], [10.302, 10.534, 13.347], [4.15, 7.395, 12.558], [5.302, 3.044, 10.785], [4.993, 6.342, 9.926], [11.637, 4.234, 10.048], [13.968, 4.232, 0.209], [6.855, 10.362, 9.724], [6.043, 13.16, 0.311], [0.462, 7.086, 6.366], [8.522, 12.318, 5.539], [6.844, 6.118, 1.358], [6.954, 2.312, 0.059]], "Te": [[7.708, 0.439, 8.991], [4.162, 0.864, 7.557], [12.644, 8.163, 4.995], [6.167, 4.186, 7.319], [1.276, 12.592, 5.651], [11.157, 2.347, 13.395], [10.295, 12.36, 7.993], [13.754, 12.727, 9.631], [5.295, 3.824, 2.88], [12.311, 9.519, 0.601], [11.979, 5.981, 13.534], [13.68, 0.678, 3.932], [4.196, 12.573, 2.357], [0.832, 0.406, 0.1], [0.045, 6.466, 10.68], [4.493, 11.869, 12.984], [12.75, 5.979, 8.08], [9.31, 4.227, 0.803], [0.298, 11.936, 14.121], [1.277, 2.647, 1.817], [5.195, 11.893, 6.28], [2.398, 8.712, 4.813], [4.927, 8.609, 8.236], [10.406, 14.088, 4.306], [8.229, 12.14, 11.802], [0.772, 4.907, 4.197], [1.683, 0.34, 11.061], [0.544, 9.039, 8.637], [7.781, 10.925, 2.921], [9.853, 2.267, 6.756], [4.613, 0.65, 14.245], [2.017, 9.217, 12.149], [12.002, 13.044, 12.993], [7.797, 7.067, 10.436], [8.434, 6.635, 3.609], [2.424, 3.389, 12.676], [4.968, 8.383, 1.469], [11.397, 9.142, 11.173], [8.666, 8.72, 6.823], [7.499, 0.21, 2.451], [0.797, 8.038, 1.39], [8.448, 8.142, 14.504], [12.094, 3.958, 4.25], [0.194, 2.105, 7.174], [2.349, 5.599, 8.13], [12.206, 1.487, 9.455]]}}, "structure_relaxed_by_dft": {"cubic_cell_side_angstrom": 15.108, "positions_angstrom": {"Sb": [[5.541, 9.897, 4.011], [1.865, 2.849, 9.71], [4.916, 0.57, 3.159], [11.112, 6.111, 6.155], [2.632, 10.829, 7.273], [8.656, 0.947, 12.914], [2.774, 10.676, 14.717], [10.229, 9.998, 4.416], [12.495, 1.342, 1.315], [5.466, 12.867, 9.105], [15.095, 3.758, 11.759], [2.878, 6.699, 2.921], [3.77, 4.751, 5.913], [13.836, 8.1, 12.878], [0.829, 6.386, 14.56], [13.407, 1.066, 12.391], [12.302, 12.129, 2.235], [13.183, 10.627, 8.324], [8.341, 3.064, 10.932], [7.492, 2.922, 5.21], [6.284, 9.886, 12.533], [11.002, 7.895, 1.172], [10.322, 2.613, 2.924], [2.551, 2.023, 5.765], [10.96, 14.085, 0.491], [0.115, 12.046, 2.074], [1.06, 14.66, 2.759], [2.885, 11.886, 9.966], [5.912, 4.434, 13.335], [9.431, 4.451, 8.568], [6.635, 7.63, 5.523], [12.292, 14.1, 6.596], [8.568, 5.332, 12.744], [1.411, 14.043, 8.853], [13.699, 6.159, 2.799], [6.125, 0.224, 11.524], [13.642, 11.715, 5.663], [2.999, 4.654, 0.48], [10.131, 14.29, 10.644], [6.248, 0.24, 5.691], [10.57, 10.779, 13.417], [4.423, 7.672, 12.836], [5.497, 2.955, 10.859], [5.141, 6.545, 10.232], [11.807, 4.285, 10.208], [14.015, 4.44, 0.435], [6.862, 10.393, 9.734], [6.183, 13.478, 0.31], [0.552, 7.29, 6.551], [8.774, 12.272, 5.603], [6.919, 5.832, 1.558], [7.106, 2.365, 15.06]], "Te": [[7.957, 0.38, 9.222], [4.234, 0.812, 7.629], [12.755, 8.285, 5.334], [6.175, 4.23, 7.347], [1.107, 12.841, 5.812], [11.385, 2.512, 13.661], [10.497, 12.53, 8.257], [14.066, 12.877, 9.836], [5.312, 3.805, 2.866], [12.886, 9.926, 0.47], [12.05, 6.21, 14.132], [13.811, 0.601, 3.914], [4.283, 12.881, 2.289], [0.917, 0.663, 0.153], [0.032, 6.446, 10.888], [4.588, 12.162, 13.05], [13.01, 5.939, 8.258], [9.621, 4.395, 0.896], [0.502, 12.298, 14.376], [1.249, 2.898, 1.919], [5.109, 12.095, 6.364], [2.59, 8.758, 5.018], [4.885, 8.715, 8.473], [10.37, 14.357, 4.524], [8.538, 12.296, 11.974], [0.696, 5.045, 4.327], [1.99, 0.396, 11.26], [0.517, 9.196, 8.782], [7.939, 11.164, 2.996], [9.845, 2.267, 6.931], [4.817, 0.725, 14.539], [2.063, 9.156, 12.461], [12.355, 13.519, 13.197], [7.896, 7.185, 10.717], [8.52, 6.637, 3.664], [2.457, 3.171, 13.128], [5.141, 8.304, 1.642], [11.61, 9.187, 11.327], [8.77, 8.991, 6.715], [7.595, 0.149, 2.362], [0.884, 8.202, 1.608], [8.819, 8.861, 14.767], [12.324, 4.081, 4.422], [0.297, 2.138, 7.453], [2.4, 5.75, 8.197], [12.505, 1.583, 9.672]]}}, "structure_as_vasp_had_left_it": {"cubic_cell_side_angstrom": 15.103, "positions_angstrom": {"Sb": [[5.541, 9.916, 4.013], [1.881, 2.847, 9.706], [4.883, 0.59, 3.164], [11.076, 6.166, 6.177], [2.682, 10.794, 7.33], [8.647, 0.927, 12.924], [2.75, 10.672, 14.778], [10.229, 9.976, 4.38], [12.484, 1.352, 1.309], [5.49, 12.874, 9.124], [15.096, 3.737, 11.759], [2.874, 6.711, 2.914], [3.762, 4.738, 5.888], [13.834, 8.086, 12.871], [0.82, 6.379, 14.553], [13.418, 1.041, 12.381], [12.192, 12.093, 2.233], [13.184, 10.652, 8.31], [8.349, 3.044, 10.921], [7.493, 2.922, 5.187], [6.278, 9.844, 12.558], [11.007, 7.836, 1.137], [10.303, 2.617, 2.935], [2.549, 1.997, 5.756], [10.911, 14.088, 0.482], [0.025, 12.028, 2.139], [1.034, 14.643, 2.784], [2.901, 11.903, 10.004], [5.913, 4.442, 13.33], [9.424, 4.446, 8.536], [6.631, 7.629, 5.521], [12.343, 14.146, 6.556], [8.579, 5.328, 12.729], [1.443, 14.052, 8.831], [13.672, 6.167, 2.805], [6.109, 0.221, 11.526], [13.699, 11.746, 5.649], [3.006, 4.65, 0.491], [10.119, 14.298, 10.656], [6.25, 0.231, 5.678], [10.559, 10.744, 13.397], [4.379, 7.649, 12.837], [5.498, 2.965, 10.847], [5.096, 6.527, 10.214], [11.793, 4.297, 10.206], [14.003, 4.422, 0.444], [6.897, 10.4, 9.764], [6.187, 13.456, 0.342], [0.543, 7.298, 6.534], [8.816, 12.27, 5.571], [6.934, 5.882, 1.515], [7.09, 2.365, 15.082]], "Te": [[7.944, 0.387, 9.21], [4.239, 0.812, 7.64], [12.764, 8.322, 5.334], [6.177, 4.237, 7.333], [1.186, 12.835, 5.835], [11.388, 2.483, 13.658], [10.52, 12.564, 8.217], [14.08, 12.902, 9.824], [5.338, 3.816, 2.818], [12.859, 9.907, 0.43], [12.044, 6.167, 14.084], [13.846, 0.713, 3.952], [4.269, 12.887, 2.321], [0.891, 0.647, 0.166], [0.056, 6.433, 10.886], [4.599, 12.134, 13.101], [13.001, 5.972, 8.266], [9.604, 4.382, 0.882], [0.464, 12.295, 14.427], [1.245, 2.899, 1.932], [5.153, 12.079, 6.377], [2.587, 8.774, 5.01], [4.921, 8.712, 8.451], [10.449, 14.321, 4.44], [8.51, 12.297, 11.97], [0.693, 5.048, 4.326], [2.012, 0.395, 11.271], [0.521, 9.193, 8.788], [7.943, 11.159, 2.958], [9.847, 2.238, 6.918], [4.808, 0.705, 14.544], [2.036, 9.19, 12.487], [12.323, 13.486, 13.192], [7.875, 7.145, 10.677], [8.524, 6.647, 3.652], [2.468, 3.14, 13.137], [5.127, 8.327, 1.628], [11.608, 9.172, 11.292], [8.774, 8.995, 6.716], [7.584, 0.171, 2.393], [0.868, 8.21, 1.603], [8.801, 8.81, 14.747], [12.287, 4.114, 4.445], [0.294, 2.119, 7.455], [2.393, 5.736, 8.178], [12.502, 1.591, 9.665]]}}, "notes_on_the_results": {"why_null": "Values of youngs_modulus_gpa, bulk_modulus_gpa and shear_modulus_gpa that aren't known to be sound are left out."}, "run_times": ["melt and quench on a learned NEP in LAMMPS, and an anneal on PET-MAD-S 1.6, 6 runs (98 to 102 atoms): 851 to 1,510 s each on 4 vCPUs (AMD EPYC, Intel Xeon).", "r²SCAN+rVV10 relaxation in our DFT code, 5 runs (98 to 102 atoms): 91 to 277 s each on 8 vCPUs (Intel Xeon).", "r²SCAN optical spectrum and HSE06 levels in our DFT code, 5 runs (98 to 102 atoms): 165 to 487 s each on 16 vCPUs (Intel Xeon)."]}